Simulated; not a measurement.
{"series": "added HX (7.0 per nm², or 1 for each (1×1) cell of the unreconstructed face), on a rearranged form of bare anatase TiO₂(001)", "what_changes": "the halogen X", "about": "These values are gathered from the members' own records, and the series may have further members that aren't given here. A pair of members is compared in the methods that have both. The methods disagree on it if two put it in opposite orders, each by more than any stated margin, and it's otherwise too close to tell if one is within that margin. Signs are counted likewise. A percentage is null where the mean size is within the margin. Agreement between methods doesn't show that they're right.", "quantities": [{"quantity": "the mean energy of HX(g) → HX(surface, split or whole), in eV", "methods_and_checks": ["r²SCAN+rVV10, on the lowest structures that a search on learned potentials and DFT's relaxations found. A mean or a change counts from the starting surface. RPBE, rev-vdW-DF2 and HSE06 are single points on the r²SCAN+rVV10 structures and lattice, and of those only rev-vdW-DF2 has dispersion. The cell keeps the untreated lattice, so a modified layer can be strained. Energies have no zero-point, thermal or spin–orbit terms, and none is a barrier. These values haven't been checked against measurements. The starting surface is a rearranged form, which a search with nothing added found below the surface as it was first made."], "members": [{"member": "F", "note": "Back bonds broken in the cell: 7. Added atoms that lie beneath a neighbour, other than H on N, O or a halogen: 0. Atoms other than H, N, O, S and halogens that lie over 1.2 Å from the starting places that they best match: 2 Ti (up to 2.6 Å). Still whole: 0 of the 9 HF. New bonds among the surface's own atoms: 6 Ti–O. Formed, and still on the surface: 4 H₂O (3 bonded to an atom of the surface).", "r²SCAN+rVV10": -1.64, "RPBE": -0.87, "rev-vdW-DF2": -1.39, "HSE06": -1.31}, {"member": "Cl", "note": "Back bonds broken in the cell: 4. Added atoms that lie beneath a neighbour, other than H on N, O or a halogen: 0. Atoms other than H, N, O, S and halogens that lie over 1.2 Å from the starting places that they best match: 2 Ti (up to 2.5 Å). Still whole: 3 of the 9 HCl. New bonds among the surface's own atoms: 6 Ti–O. These changes count from the rearranged start. Of the back bonds of the surface as it was first made it breaks fewer (3), so some may only undo that rearrangement. Formed, and still on the surface: 3 H₂O (3 bonded to an atom of the surface).", "r²SCAN+rVV10": -1.2, "RPBE": -0.41, "rev-vdW-DF2": -1.01, "HSE06": -0.87}, {"member": "Br", "note": "Back bonds broken in the cell: 4. Added atoms that lie beneath a neighbour, other than H on N, O or a halogen: 0. Atoms other than H, N, O, S and halogens that lie over 1.2 Å from the starting places that they best match: 2 Ti (up to 2.8 Å; 1 lifted by over 1.5 Å, and at most 1.6). Still whole: 0 of the 9 HBr. New bonds among the surface's own atoms: 3 Ti–O. Formed, and still on the surface: 2 H₂O (2 bonded to an atom of the surface).", "r²SCAN+rVV10": -1.2, "RPBE": -0.34, "rev-vdW-DF2": -1.0, "HSE06": -0.8}], "agreement": {"margin": 0.03, "all methods": {"on_each_member's_sign": {"agree": 3, "disagree": 0}, "on_each_pair's_order": {"agree": 2, "disagree": 0, "too_close_to_tell": 1}}, "RPBE against r²SCAN+rVV10": {"on_each_member's_sign": {"agree": 3, "disagree": 0}, "on_each_pair's_order": {"agree": 2, "disagree": 0, "too_close_to_tell": 1}, "mean_difference": 0.807, "mean_absolute_difference_as_percent_of_the_mean_size": 59.9, "mean_absolute_difference_in_changes_between_members_as_percent_of_their_mean_size": 20.5}, "rev-vdW-DF2 against r²SCAN+rVV10": {"on_each_member's_sign": {"agree": 3, "disagree": 0}, "on_each_pair's_order": {"agree": 2, "disagree": 0, "too_close_to_tell": 1}, "mean_difference": 0.213, "mean_absolute_difference_as_percent_of_the_mean_size": 15.8, "mean_absolute_difference_in_changes_between_members_as_percent_of_their_mean_size": 13.6}, "HSE06 against r²SCAN+rVV10": {"on_each_member's_sign": {"agree": 3, "disagree": 0}, "on_each_pair's_order": {"agree": 2, "disagree": 0, "too_close_to_tell": 1}, "mean_difference": 0.353, "mean_absolute_difference_as_percent_of_the_mean_size": 26.2, "mean_absolute_difference_in_changes_between_members_as_percent_of_their_mean_size": 15.9}}}, {"quantity": "the rise of the vacuum level over the slab's inside, in eV", "methods_and_checks": ["r²SCAN+rVV10, on the lowest structures that a search on learned potentials and DFT's relaxations found. A mean or a change counts from the starting surface. RPBE, rev-vdW-DF2 and HSE06 are single points on the r²SCAN+rVV10 structures and lattice, and of those only rev-vdW-DF2 has dispersion. The cell keeps the untreated lattice, so a modified layer can be strained. Energies have no zero-point, thermal or spin–orbit terms, and none is a barrier. These values haven't been checked against measurements. The starting surface is a rearranged form, which a search with nothing added found below the surface as it was first made. A rebuilt layer's shift of levels depends on the structure that its search ended in, which all the methods share. In 76 such layers a second search moved it by a mean 22% (0.24 eV) in r²SCAN+rVV10, and by up to 2 eV, with a change of sign. It moved 78 plain overlayers' shifts by a mean 4%, and seven of those by 0.05 to 0.5 eV."], "members": [{"member": "F", "r²SCAN+rVV10": 0.03, "RPBE": 0.05, "rev-vdW-DF2": 0.01, "HSE06": 0.07}, {"member": "Cl", "r²SCAN+rVV10": 0.58, "RPBE": 0.62, "rev-vdW-DF2": 0.51, "HSE06": 0.59}, {"member": "Br", "r²SCAN+rVV10": 1.17, "RPBE": 1.13, "rev-vdW-DF2": 0.99, "HSE06": 1.24}], "agreement": {"margin": 0.03, "all methods": {"on_each_member's_sign": {"agree": 2, "disagree": 0, "too_close_to_tell": 1}, "on_each_pair's_order": {"agree": 3, "disagree": 0}}, "RPBE against r²SCAN+rVV10": {"on_each_member's_sign": {"agree": 2, "disagree": 0, "too_close_to_tell": 1}, "on_each_pair's_order": {"agree": 3, "disagree": 0}, "mean_difference": 0.00667, "mean_absolute_difference_as_percent_of_the_mean_size": 5.6, "mean_absolute_difference_in_changes_between_members_as_percent_of_their_mean_size": 7.0}, "rev-vdW-DF2 against r²SCAN+rVV10": {"on_each_member's_sign": {"agree": 2, "disagree": 0, "too_close_to_tell": 1}, "on_each_pair's_order": {"agree": 3, "disagree": 0}, "mean_difference": -0.09, "mean_absolute_difference_as_percent_of_the_mean_size": 15.2, "mean_absolute_difference_in_changes_between_members_as_percent_of_their_mean_size": 14.0}, "HSE06 against r²SCAN+rVV10": {"on_each_member's_sign": {"agree": 2, "disagree": 0, "too_close_to_tell": 1}, "on_each_pair's_order": {"agree": 3, "disagree": 0}, "mean_difference": 0.04, "mean_absolute_difference_as_percent_of_the_mean_size": 6.7, "mean_absolute_difference_in_changes_between_members_as_percent_of_their_mean_size": 5.3}}}, {"quantity": "the energy to take off TiX₄(g), in eV", "methods_and_checks": ["r²SCAN+rVV10. Each value is one local removal from the lowest structure that a search found, with ligands from within 5 Å. What stays behind was only relaxed, so a value is an upper bound, and can jump by several eV between members with the atom that was within reach and how well its hole heals. All the methods share those structures, so their agreement doesn't make such a jump a trend in etching. None has been checked against a measurement. RPBE, rev-vdW-DF2 and HSE06 are single points on the r²SCAN+rVV10 structures and lattice, and of those only rev-vdW-DF2 has dispersion. The cell keeps the untreated lattice, so a modified layer can be strained. Energies have no zero-point, thermal or spin–orbit terms, and none is a barrier."], "members": [{"member": "F", "note": "Bonds cut: 3 Ti–O and 3 Ti–F. It had 3 of its 4 ligands, and took 1 from other atoms. With the rest in its lowest known form it would be 3.86 eV in r²SCAN+rVV10.", "r²SCAN+rVV10": 4.35, "RPBE": 1.68, "rev-vdW-DF2": 3.47, "HSE06": 3.34}, {"member": "Cl", "note": "Bonds cut: 1 Cl–H, 3 Ti–Cl and 4 Ti–O. It had 1 of its 4 ligands, and took 3 from other atoms.", "r²SCAN+rVV10": 3.27, "RPBE": 0.61, "rev-vdW-DF2": 2.76, "HSE06": 2.0}, {"member": "Br", "note": "Bonds cut: 2 Ti–O and 3 Ti–Br. It had 4 of its 4 ligands already. With the rest in its lowest known form it would be 2.34 eV in r²SCAN+rVV10.", "r²SCAN+rVV10": 2.53, "RPBE": 0.02, "rev-vdW-DF2": 2.1, "HSE06": 1.28}], "agreement": {"margin": 0.03, "all methods": {"on_each_member's_sign": {"agree": 2, "disagree": 0, "too_close_to_tell": 1}, "on_each_pair's_order": {"agree": 3, "disagree": 0}}, "RPBE against r²SCAN+rVV10": {"on_each_member's_sign": {"agree": 2, "disagree": 0, "too_close_to_tell": 1}, "on_each_pair's_order": {"agree": 3, "disagree": 0}, "mean_difference": -2.61, "mean_absolute_difference_as_percent_of_the_mean_size": 77.2, "mean_absolute_difference_in_changes_between_members_as_percent_of_their_mean_size": 8.8}, "rev-vdW-DF2 against r²SCAN+rVV10": {"on_each_member's_sign": {"agree": 3, "disagree": 0}, "on_each_pair's_order": {"agree": 3, "disagree": 0}, "mean_difference": -0.607, "mean_absolute_difference_as_percent_of_the_mean_size": 17.9, "mean_absolute_difference_in_changes_between_members_as_percent_of_their_mean_size": 24.7}, "HSE06 against r²SCAN+rVV10": {"on_each_member's_sign": {"agree": 3, "disagree": 0}, "on_each_pair's_order": {"agree": 3, "disagree": 0}, "mean_difference": -1.18, "mean_absolute_difference_as_percent_of_the_mean_size": 34.8, "mean_absolute_difference_in_changes_between_members_as_percent_of_their_mean_size": 14.3}}}, {"quantity": "the energy to take off H₂O(g), in eV", "methods_and_checks": ["r²SCAN+rVV10. Each value is one local removal from the lowest structure that a search found, with ligands from within 5 Å. What stays behind was only relaxed, so a value is an upper bound, and can jump by several eV between members with the atom that was within reach and how well its hole heals. All the methods share those structures, so their agreement doesn't make such a jump a trend in etching. None has been checked against a measurement. RPBE, rev-vdW-DF2 and HSE06 are single points on the r²SCAN+rVV10 structures and lattice, and of those only rev-vdW-DF2 has dispersion. The cell keeps the untreated lattice, so a modified layer can be strained. Energies have no zero-point, thermal or spin–orbit terms, and none is a barrier."], "members": [{"member": "F", "note": "Bonds cut: 1 Ti–O. It had 2 of its 2 ligands already.", "r²SCAN+rVV10": 0.97, "RPBE": -0.01, "rev-vdW-DF2": 0.75, "HSE06": 0.48}, {"member": "Cl", "note": "Bonds cut: 1 Ti–O. It had 2 of its 2 ligands already.", "r²SCAN+rVV10": 1.12, "RPBE": 0.68, "rev-vdW-DF2": 1.01, "HSE06": 0.96}, {"member": "Br", "note": "Bonds cut: 2 Ti–O and 1 O–H. It had 1 of its 2 ligands, and took 1 from other atoms.", "r²SCAN+rVV10": 0.74, "RPBE": 0.04, "rev-vdW-DF2": 0.58, "HSE06": 0.42}], "agreement": {"margin": 0.03, "all methods": {"on_each_member's_sign": {"agree": 2, "disagree": 0, "too_close_to_tell": 1}, "on_each_pair's_order": {"agree": 2, "disagree": 1}}, "RPBE against r²SCAN+rVV10": {"on_each_member's_sign": {"agree": 2, "disagree": 0, "too_close_to_tell": 1}, "on_each_pair's_order": {"agree": 2, "disagree": 1}, "mean_difference": -0.707, "mean_absolute_difference_as_percent_of_the_mean_size": 74.9, "mean_absolute_difference_in_changes_between_members_as_percent_of_their_mean_size": 142.1}, "rev-vdW-DF2 against r²SCAN+rVV10": {"on_each_member's_sign": {"agree": 3, "disagree": 0}, "on_each_pair's_order": {"agree": 3, "disagree": 0}, "mean_difference": -0.163, "mean_absolute_difference_as_percent_of_the_mean_size": 17.3, "mean_absolute_difference_in_changes_between_members_as_percent_of_their_mean_size": 28.9}, "HSE06 against r²SCAN+rVV10": {"on_each_member's_sign": {"agree": 3, "disagree": 0}, "on_each_pair's_order": {"agree": 3, "disagree": 0}, "mean_difference": -0.323, "mean_absolute_difference_as_percent_of_the_mean_size": 34.3, "mean_absolute_difference_in_changes_between_members_as_percent_of_their_mean_size": 86.8}}}]}